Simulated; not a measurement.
{"material": "amorphous Be₀.₈Si₀.₂O₁.₂ on GaN", "family": "amorphous insulators on GaN and silicon carbide", "design": {"channel": "GaN", "host": "Be", "guest": "Si", "share": 0.2, "nitrogen": 0}, "what": "one cell of amorphous Be₀.₈Si₀.₂O₁.₂", "formula": "Be52O78Si13", "method": "Quenched from the melt with the learned potential PET-MAD, which also gave the vibrations, and relaxed with its cell in r²SCAN (our DFT code). The gap with vibrations is from one snapshot, so its difference from the gap at rest is noisy. A gap is at Γ. It passes over one filled level for every 20 anions, and up to as many empty ones that are spread over fewer than ten atoms. The optical permittivity is from r²SCAN in VASP.", "check_against_measurements": {"summary": "Barriers for holes were compared with 18 photoemission values from three groups, mostly of simple oxides on GaN. A change of insulator within one group's values was 0.63 eV off, against 1.03 eV for predicting no change, but among the metal oxides alone it was hardly better than predicting no change. Barriers for electrons failed the same check (1.6 eV off, no better than no change), and oxynitrides, the interface's own dipole and the other properties are unchecked.", "properties": {"barrier for holes": {"bar": "missed, with an error in a change of 0.63 eV, where 0.5 was allowed and predicting no change gives 1.03", "least_change_taken_as_resolved": "0.65 eV"}}, "failed": {"barrier for electrons": "an error in a change of 1.63 eV, against a bar of 0.50 and 1.60 for predicting no change"}}, "known_limit": "Against 12 measured cases on GaN and SiC, ten of this method's conduction edges were within about 0.8 eV, as often high as low. MgO's was about 3 eV too low, and that of an oxide of Al and Ti 1.5 eV too high. So a change in the barrier for electrons between insulators was no better than predicting none.", "caveats": ["By our own rule, a cell is partly crystallised if its cations' strongest Bragg peak is over half a perfect crystal's. Glassy ones have 0.15 to 0.4 of it, and some lie between.", "The hybrid's gaps of these glasses can miss those of real films by about 2 eV either way. Silica's is 9.9 eV against a measured 8.9 (Afanas'ev and Stesmans, 2000), and MgO's barriers on GaN are 2.3 eV for holes and 0.1 for electrons, against a measured 1.2 and 2.8 (Supardan and colleagues, 2019)."], "quench_ps": 15.0, "partly_crystallised": false, "density_g_cm3": 2.36, "optical_permittivity_zz": 2.47, "gap_ev": {"r2scan": 5.482, "hse06": 6.632, "dielectric_dependent_pbe0": 8.942, "dielectric_dependent_pbe0_with_vibrations": 8.637}, "cations": {"Be": {"anions_around": 3.558, "median_bond_angstrom": 1.595}, "Si": {"anions_around": 4.077, "median_bond_angstrom": 1.641}}, "largest_force_left_ev_angstrom": 0.054, "structure_from_learned_potential": {"lattice_angstrom": [[11.383, 0.0, 0.0], [0.0, 11.383, 0.0], [0.0, 0.0, 11.383]], "sites_fractional": [["Si", 0.0116, 0.0394, 0.7123], ["Si", 0.9959, 0.8263, 0.478], ["Be", 0.9787, 0.3218, 0.202], ["Be", 0.3358, 0.3337, 0.7375], ["O", 0.9715, 0.5499, 0.5862], ["Be", 0.184, 0.4239, 0.1671], ["Be", 0.8379, 0.4875, 0.5823], ["O", 0.8874, 0.6937, 0.7735], ["O", 0.776, 0.4071, 0.4869], ["Be", 0.8525, 0.3138, 0.0343], ["O", 0.5962, 0.0251, 0.7445], ["Be", 0.3594, 0.8172, 0.0609], ["Be", 0.7763, 0.6523, 0.2339], ["O", 0.3492, 0.7962, 0.53], ["O", 0.5004, 0.3218, 0.1126], ["Be", 0.7901, 0.4095, 0.1961], ["Be", 0.9701, 0.464, 0.6948], ["O", 0.1069, 0.5395, 0.1495], ["O", 0.4076, 0.4751, 0.9872], ["Be", 0.6164, 0.501, 0.2913], ["O", 0.2574, 0.7083, 0.3137], ["O", 0.2237, 0.2895, 0.4505], ["Si", 0.4352, 0.4493, 0.1341], ["O", 0.469, 0.3754, 0.776], ["Be", 0.5748, 0.8828, 0.4014], ["O", 0.2188, 0.3461, 0.0541], ["O", 0.7963, 0.7271, 0.3605], ["Be", 0.556, 0.6815, 0.1423], ["Be", 0.6974, 0.8574, 0.1869], ["O", 0.9736, 0.5702, 0.953], ["O", 0.9387, 0.2248, 0.1119], ["O", 0.4797, 0.8049, 0.345], ["Si", 0.3145, 0.2016, 0.5161], ["Be", 0.2596, 0.6534, 0.8986], ["O", 0.76, 0.6039, 0.5729], ["O", 0.2579, 0.7385, 0.0068], ["O", 0.474, 0.9606, 0.9302], ["O", 0.6189, 0.5801, 0.4112], ["O", 0.2619, 0.3229, 0.8563], ["Be", 0.6672, 0.4971, 0.5223], ["O", 0.8616, 0.3058, 0.2932], ["O", 0.5206, 0.5541, 0.1791], ["O", 0.3788, 0.973, 0.6952], ["Be", 0.8034, 0.1627, 0.6465], ["O", 0.8456, 0.1862, 0.5], ["O", 0.3139, 0.6701, 0.7767], ["Be", 0.4513, 0.4482, 0.6602], ["Be", 0.9307, 0.7835, 0.1202], ["O", 0.6578, 0.8094, 0.9152], ["O", 0.1297, 0.8717, 0.52], ["Be", 0.8456, 0.9934, 0.1282], ["Be", 0.1406, 0.0069, 0.5528], ["O", 0.153, 0.0405, 0.7163], ["Si", 0.5732, 0.8774, 0.0015], ["Be", 0.921, 0.6909, 0.9005], ["Be", 0.596, 0.2931, 0.0027], ["O", 0.3153, 0.4655, 0.2171], ["O", 0.2556, 0.0707, 0.5191], ["O", 0.068, 0.4326, 0.7754], ["Be", 0.2634, 0.5824, 0.6761], ["Be", 0.0079, 0.1186, 0.0662], ["Be", 0.8748, 0.8248, 0.7236], ["O", 0.9134, 0.9253, 0.4107], ["Be", 0.6379, 0.7872, 0.7878], ["Be", 0.2733, 0.4308, 0.9515], ["Be", 0.6235, 0.1523, 0.8019], ["O", 0.3148, 0.1236, 0.962], ["Be", 0.6696, 0.0547, 0.2618], ["O", 0.57, 0.3711, 0.3187], ["O", 0.6373, 0.9507, 0.1024], ["O", 0.5293, 0.5944, 0.8223], ["Be", 0.226, 0.0242, 0.0271], ["O", 0.6298, 0.4067, 0.9331], ["O", 0.6735, 0.7259, 0.1719], ["Be", 0.815, 0.8613, 0.3307], ["O", 0.317, 0.2166, 0.6615], ["O", 0.1984, 0.5384, 0.9192], ["Be", 0.5019, 0.5383, 0.4632], ["Be", 0.949, 0.2227, 0.854], ["O", 0.9282, 0.021, 0.0223], ["Be", 0.8822, 0.0414, 0.4991], ["O", 0.1611, 0.5087, 0.407], ["Be", 0.7311, 0.6551, 0.4469], ["O", 0.4841, 0.7754, 0.0642], ["O", 0.1021, 0.342, 0.2579], ["O", 0.9449, 0.7947, 0.9817], ["O", 0.3159, 0.4584, 0.6598], ["Be", 0.1336, 0.3258, 0.8121], ["O", 0.0414, 0.7116, 0.4013], ["O", 0.9532, 0.9312, 0.7869], ["O", 0.1253, 0.928, 0.9652], ["O", 0.0829, 0.2268, 0.8907], ["Be", 0.7814, 0.3342, 0.7888], ["Si", 0.5163, 0.4657, 0.8773], ["Be", 0.4376, 0.8767, 0.6129], ["O", 0.5057, 0.8071, 0.7394], ["O", 0.389, 0.5911, 0.4183], ["O", 0.5604, 0.1796, 0.9247], ["O", 0.7747, 0.029, 0.5962], ["Be", 0.1223, 0.7282, 0.2884], ["Be", 0.2162, 0.7748, 0.5647], ["O", 0.2805, 0.9189, 0.1093], ["O", 0.9309, 0.1559, 0.7383], ["Be", 0.5979, 0.2834, 0.2101], ["Be", 0.0858, 0.5972, 0.5029], ["Be", 0.2849, 0.0696, 0.6747], ["Si", 0.6658, 0.9521, 0.6404], ["O", 0.845, 0.4209, 0.7043], ["O", 0.1433, 0.1276, 0.0738], ["O", 0.8547, 0.3009, 0.9029], ["Be", 0.8179, 0.2072, 0.1906], ["Be", 0.4769, 0.9461, 0.7861], ["Si", 0.3727, 0.735, 0.3995], ["O", 0.9232, 0.7856, 0.5912], ["O", 0.5418, 0.4721, 0.571], ["O", 0.7293, 0.8384, 0.7005], ["Si", 0.2061, 0.2232, 0.9787], ["O", 0.7263, 0.2983, 0.122], ["Si", 0.1663, 0.836, 0.0644], ["O", 0.0825, 0.7953, 0.1715], ["Si", 0.8663, 0.3099, 0.4375], ["Si", 0.1235, 0.3707, 0.3975], ["O", 0.0009, 0.3499, 0.4659], ["Be", 0.5311, 0.2475, 0.3727], ["Be", 0.8855, 0.6587, 0.6371], ["Si", 0.978, 0.5526, 0.0977], ["O", 0.003, 0.0368, 0.5686], ["O", 0.9004, 0.6534, 0.1574], ["Be", 0.4522, 0.1001, 0.9479], ["O", 0.4406, 0.2151, 0.4614], ["Be", 0.0752, 0.5178, 0.8802], ["O", 0.5904, 0.163, 0.2808], ["Be", 0.9799, 0.9208, 0.9363], ["O", 0.7415, 0.5178, 0.2441], ["Be", 0.4464, 0.6904, 0.7795], ["O", 0.6782, 0.9256, 0.3241], ["O", 0.5668, 0.9111, 0.5406], ["O", 0.8447, 0.8706, 0.1869], ["O", 0.1789, 0.6503, 0.5922], ["O", 0.9098, 0.4259, 0.1171], ["O", 0.7139, 0.2259, 0.7326], ["O", 0.7935, 0.0829, 0.2139], ["Be", 0.2793, 0.5544, 0.3344]]}, "structure_after_r2scan": {"lattice_angstrom": [[11.389, 0.031, 0.118], [0.031, 11.446, -0.202], [0.118, -0.202, 11.241]], "sites_fractional": [["Si", 0.014, 0.0387, 0.7104], ["Si", 0.9972, 0.8161, 0.4697], ["Be", 0.9804, 0.3243, 0.2027], ["Be", 0.3338, 0.3326, 0.735], ["O", 0.9712, 0.5462, 0.5903], ["Be", 0.1829, 0.4296, 0.1731], ["Be", 0.8349, 0.4878, 0.5896], ["O", 0.8892, 0.6964, 0.775], ["O", 0.7757, 0.4056, 0.4917], ["Be", 0.85, 0.3151, 0.0378], ["O", 0.5963, 0.0238, 0.7428], ["Be", 0.3583, 0.821, 0.0656], ["Be", 0.7722, 0.657, 0.234], ["O", 0.3483, 0.7955, 0.5285], ["O", 0.5019, 0.327, 0.1088], ["Be", 0.7948, 0.4121, 0.205], ["Be", 0.9685, 0.4589, 0.6965], ["O", 0.1047, 0.5563, 0.1692], ["O", 0.4063, 0.4758, 0.9874], ["Be", 0.6154, 0.5054, 0.2908], ["O", 0.2583, 0.6961, 0.3117], ["O", 0.2219, 0.2778, 0.4464], ["Si", 0.4357, 0.4539, 0.1343], ["O", 0.4656, 0.3775, 0.7728], ["Be", 0.5746, 0.8776, 0.3973], ["O", 0.2109, 0.3532, 0.0542], ["O", 0.7905, 0.7318, 0.3639], ["Be", 0.5523, 0.6888, 0.1479], ["Be", 0.6976, 0.86, 0.188], ["O", 0.9779, 0.5709, 0.9568], ["O", 0.9378, 0.2276, 0.1107], ["O", 0.4796, 0.7984, 0.3384], ["Si", 0.3147, 0.1953, 0.5125], ["Be", 0.2624, 0.6526, 0.898], ["O", 0.7607, 0.6049, 0.576], ["O", 0.2607, 0.741, 0.0072], ["O", 0.4733, 0.9635, 0.934], ["O", 0.6192, 0.5834, 0.4152], ["O", 0.2599, 0.3216, 0.8558], ["Be", 0.6679, 0.4987, 0.5228], ["O", 0.8649, 0.3092, 0.2975], ["O", 0.5187, 0.5599, 0.1806], ["O", 0.3802, 0.9722, 0.6965], ["Be", 0.8033, 0.1602, 0.6452], ["O", 0.8464, 0.1834, 0.4999], ["O", 0.3181, 0.6675, 0.7747], ["Be", 0.4476, 0.4453, 0.6562], ["Be", 0.9334, 0.7866, 0.1207], ["O", 0.6607, 0.8178, 0.9181], ["O", 0.1297, 0.8652, 0.5115], ["Be", 0.8503, 0.9955, 0.1308], ["Be", 0.1431, 0.0005, 0.5422], ["O", 0.1545, 0.039, 0.7171], ["Si", 0.5708, 0.8833, 0.0062], ["Be", 0.9251, 0.6908, 0.9014], ["Be", 0.5822, 0.2958, 0.9908], ["O", 0.3149, 0.4651, 0.2192], ["O", 0.26, 0.0632, 0.5139], ["O", 0.0672, 0.4261, 0.7745], ["Be", 0.2645, 0.5817, 0.6724], ["Be", 0.0074, 0.1208, 0.0656], ["Be", 0.8778, 0.8255, 0.7233], ["O", 0.9177, 0.919, 0.4079], ["Be", 0.6411, 0.7914, 0.7893], ["Be", 0.2714, 0.4316, 0.9512], ["Be", 0.6215, 0.1516, 0.7969], ["O", 0.3125, 0.1262, 0.9621], ["Be", 0.6623, 0.0542, 0.247], ["O", 0.5675, 0.3765, 0.3178], ["O", 0.6315, 0.9568, 0.112], ["O", 0.5316, 0.5966, 0.826], ["Be", 0.2247, 0.0275, 0.0294], ["O", 0.6283, 0.4049, 0.9258], ["O", 0.6726, 0.7293, 0.1704], ["Be", 0.8124, 0.8636, 0.3322], ["O", 0.3137, 0.2137, 0.6596], ["O", 0.1997, 0.5393, 0.918], ["Be", 0.503, 0.538, 0.4653], ["Be", 0.9472, 0.224, 0.8547], ["O", 0.9305, 0.0214, 0.0226], ["Be", 0.8872, 0.0365, 0.4967], ["O", 0.1656, 0.5006, 0.4155], ["Be", 0.731, 0.6578, 0.452], ["O", 0.4837, 0.7816, 0.0678], ["O", 0.1023, 0.3451, 0.2587], ["O", 0.9511, 0.7961, 0.9813], ["O", 0.3128, 0.4548, 0.6559], ["Be", 0.1334, 0.3198, 0.8081], ["O", 0.0404, 0.6964, 0.3954], ["O", 0.9564, 0.9312, 0.7847], ["O", 0.1284, 0.9297, 0.9661], ["O", 0.0812, 0.226, 0.8906], ["Be", 0.7758, 0.3361, 0.7938], ["Si", 0.5161, 0.4685, 0.8742], ["Be", 0.4374, 0.8753, 0.61], ["O", 0.5085, 0.806, 0.7424], ["O", 0.3906, 0.5892, 0.422], ["O", 0.5534, 0.1809, 0.9191], ["O", 0.7767, 0.0254, 0.5924], ["Be", 0.1198, 0.6952, 0.2701], ["Be", 0.2148, 0.7731, 0.563], ["O", 0.2779, 0.924, 0.1135], ["O", 0.9302, 0.1537, 0.7387], ["Be", 0.6011, 0.2881, 0.2048], ["Be", 0.0857, 0.593, 0.5055], ["Be", 0.2847, 0.0657, 0.6736], ["Si", 0.6682, 0.949, 0.6369], ["O", 0.8414, 0.4228, 0.7104], ["O", 0.1415, 0.1327, 0.0765], ["O", 0.8521, 0.3032, 0.905], ["Be", 0.8182, 0.2102, 0.1934], ["Be", 0.4773, 0.9446, 0.7868], ["Si", 0.3723, 0.7305, 0.3954], ["O", 0.9262, 0.7815, 0.5881], ["O", 0.5425, 0.4735, 0.5722], ["O", 0.7319, 0.8393, 0.6989], ["Si", 0.2026, 0.2258, 0.9794], ["O", 0.7316, 0.3043, 0.1289], ["Si", 0.1661, 0.8391, 0.0655], ["O", 0.0823, 0.7936, 0.1714], ["Si", 0.868, 0.3071, 0.4432], ["Si", 0.1252, 0.3649, 0.4016], ["O", 0.0029, 0.3438, 0.4732], ["Be", 0.5285, 0.251, 0.3664], ["Be", 0.8884, 0.6583, 0.6378], ["Si", 0.9787, 0.5573, 0.1032], ["O", 0.0082, 0.0373, 0.5646], ["O", 0.8972, 0.6594, 0.1582], ["Be", 0.448, 0.1014, 0.9473], ["O", 0.4418, 0.2155, 0.4597], ["Be", 0.0778, 0.5149, 0.8794], ["O", 0.5867, 0.1676, 0.2694], ["Be", 0.9843, 0.9205, 0.9348], ["O", 0.7407, 0.523, 0.2429], ["Be", 0.45, 0.6906, 0.78], ["O", 0.6764, 0.9291, 0.3241], ["O", 0.5684, 0.9038, 0.539], ["O", 0.8435, 0.8738, 0.1858], ["O", 0.178, 0.6509, 0.5941], ["O", 0.918, 0.4294, 0.1237], ["O", 0.713, 0.2258, 0.7321], ["O", 0.7928, 0.0867, 0.2143], ["Be", 0.2814, 0.5495, 0.3412]]}, "run_times": ["r²SCAN and HSE06 on the channel's crystal in our DFT code (4 atoms): 11 s on 16 vCPUs (Intel Xeon).", "melt, quench and vibrations of the glass with PET-MAD, 6 runs (143 atoms): 2,353 to 3,556 s each on 4 vCPUs (AMD EPYC).", "r²SCAN relaxation of the glass in our DFT code, 6 runs (143 atoms): 131 to 321 s each on 16 vCPUs (AMD EPYC, Intel Xeon).", "levels of the glass in our DFT code, once with HSE06 and twice with dielectric-dependent PBE0, 6 runs (143 atoms): 154 to 404 s each on 16 vCPUs (AMD EPYC, Intel Xeon).", "melt and quench of the insulator on the channel with PET-MAD, 10 runs (320 atoms): 1,354 to 3,474 s each on 16 vCPUs (AMD EPYC).", "r²SCAN relaxation of the stack in our DFT code, 10 runs (410 atoms): 277 to 821 s each on 16 vCPUs (AMD EPYC, Intel Xeon)."]}